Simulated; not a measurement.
{"formula": "Ba4Ce3O10", "space_group": "I4/mmm", "property": "elastic stiffness", "method": {"name": "r²SCAN, from the stresses under small strains with the atoms relaxed, at 0 K", "program": "dft", "known_error": "In our tests of r²SCAN on semiconductors and insulators without moments, the bulk modulus was typically 6% from the measured one (167 crystals), and the shear modulus 4%, mostly too high (57)."}, "notes": ["The remaining notes are on the crystal's structure and ground state.", "The gap in r²SCAN is typically 20 to 30% too narrow, by our tests."], "caution": "Some of these results are doubtful; see the notes after them.", "values": {"bulk_modulus_GPa": null, "shear_modulus_GPa": null, "young_modulus_GPa": null, "poisson_ratio": null, "elastically_stable": null, "elastic_constants_GPa": null, "density_g_per_cm3": 6.09}, "structure": {"cell": {"a": 4.45, "c": 31.136}, "sites": [["Ba", "4e", 0, 0, 0.2954], ["Ba", "4e", 0, 0, 0.4297], ["Ce", "2a", 0, 0, 0], ["Ce", "4e", 0, 0, 0.143], ["O", "4c", 0, 0.5, 0], ["O", "4e", 0, 0, 0.0713], ["O", "4e", 0, 0, 0.2145], ["O", "8g", 0, 0.5, 0.1413]], "relaxed_in": "r²SCAN", "starting_structure": "a calculated one from the Alexandria database"}, "ground_state": {"method": "r²SCAN", "program": "dft", "energy_above_hull_meV_per_atom": 36, "magnetic_order": "none"}, "notes_on_the_results": {"notes": ["A strain of about 1% moves atoms by up to 0.17 Å, too far for the stresses to be taken as linear in it, so there are no reliable elastic constants. The crystal is very soft along that motion, or unstable. Atoms of the site Ba2, counting that element's sites in the structure's order, move furthest, one of them roughly along a, under the strain ε₂ = +1%, ε₅ = −1.5% (x along a and y in the plane of a and b).", "A linear fit to the stresses all the same gives, in GPa, C₁₁ = 184, C₁₂ = 55.7, C₁₃ = 71.2, C₃₃ = 186, C₄₄ = 37.2, C₆₆ = 41.4 (atoms relaxed under strains of about 1%, x along a and y in the plane of a and b). Hill's mean of those gives a bulk modulus of 105 GPa and a shear modulus of 45.8 GPa. These numbers may be far off, and don't count as results."]}, "run_times": {"this_property": ["r²SCAN relaxation in a fixed cell for the elastic constants, 4 runs (17 atoms, 81 k-points): from 18 s (5 steps) to 45 s (10 steps) on 16 vCPUs (Intel Xeon), summing to 2.0 min."]}}